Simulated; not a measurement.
{"formula": "CrPt2Au", "space_group": "P4/mmm", "property": "Mössbauer parameters", "of": {"nucleus": "197Au"}, "method": {"name": "r²SCAN", "program": "dft", "known_error": "Those of linear gold(I) were 11 to 38% too small, and those of square-planar gold(III) up to 1.9 mm/s off, most of all where the measured one is near zero. These runs use the DFT code's usual PAW data, as the ground state did."}, "notes": ["The hyperfine field rests on the calculated magnetic order, leaves out its orbital and dipolar parts, which can be as large, and isn't given as a value. It has hardly been tested at this nucleus, and may be several times off.", "Spin–orbit coupling is left out, which can move the gradients at and beside Pt and Au. In our tests it moved some heavy elements' by next to nothing, and Bi's in Bi₂Se₃ by over half.", "The gradients are those of the magnetic state, whose order, uneven filling of the orbitals or slight distortion can give a site a gradient or an asymmetry that the structure's symmetry forbids.", "The remaining notes are on the crystal's structure and ground state.", "r²SCAN puts the magnetic metals Cr, Fe and Co too low in energy beside many of their compounds, so one that has been made can seem unstable, most of all where that element is among its competing phases.", "r²SCAN can give a metal moments that are too large, or that the real one lacks, and can choose the wrong order."], "values": {"sites": {"Au": {"isomer_shift_mm_per_s": null, "quadrupole_splitting_mm_per_s": -0.78, "Vzz_1e21_V_per_m2": -7.34, "asymmetry": 0, "Vzz_axis": "along c", "contact_hyperfine_field_T": null}}}, "structure": {"cell": {"a": 3.97, "c": 3.92}, "sites": [["Cr", "1a", 0, 0, 0], ["Pt", "2e", 0, 0.5, 0.5], ["Au", "1c", 0.5, 0.5, 0]], "relaxed_in": "r²SCAN", "starting_structure": "a calculated one from the Alexandria database"}, "ground_state": {"method": "r²SCAN", "program": "dft", "energy_above_hull_meV_per_atom": 87, "magnetic_order": "ferromagnetic"}, "notes_on_the_results": {"notes": ["The parameters are for atoms at rest. Velocities are for the γ ray of 77.3 keV. The splitting has the sign of eQVzz, for the ground level's tabulated quadrupole moment Q of +547 mb (Stone, IAEA, INDC(NDS)-0833, 2021).", "At Au the isomer shift comes out as +1.22 mm/s.", "At Au the calculation gives a contact hyperfine field of −102.5 T, counted as positive along the crystal's net spin moment.", "By Löwdin's projections in the DFT code, Au's d orbitals hold 9.64 electrons, and dxy + dx²−y² − (dxz + dyz)/2 − dz² is +0.01, with z along the axis of Vzz. These counts move charge from anions to cations, so they compare only between sites with like neighbours, and to about 0.03 electron. A positive imbalance makes Vzz more positive, but uneven p orbitals, which aren't counted, often outweigh it.", "The isomer shift is against a source in Pt, from the density at the nucleus by a straight line that is fitted to the measured shifts of 12 sites. It misses those by nearly a fifth of their range, so the shift isn't given as a value."]}, "run_times": {"this_property": ["r²SCAN single point with electric field gradients (4 atoms, 15,680 k-points, spin-polarised): 51 s on 16 vCPUs (Intel Xeon).", "r²SCAN single point with electric field gradients on a coarser k-mesh as a check, 3 runs (4 atoms, 6,300 k-points, spin-polarised): 87 s to 2.4 min each on 4 vCPUs (Intel Xeon), summing to 6.2 min.", "r²SCAN search for the lowest filling of the orbitals with electric field gradients on a coarser k-mesh as a check (4 atoms, 6,300 k-points, spin-polarised): 84 s on 4 vCPUs (Intel Xeon).", "r²SCAN single point (4 atoms, 3,456 k-points, spin-polarised): 1.7 min on 4 vCPUs (Intel Xeon).", "Together these used 51 vCPU-minutes."]}}